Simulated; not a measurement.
{"material": "CrB₂ on β-Ga₂O₃(001)", "family": "contacts to zinc oxide and gallium oxide", "design": {"semiconductor": "beta-Ga2O3", "face": "(001)", "contact": "CrB2"}, "method": "Our DFT code. The contact is strained by up to 7% to fit the semiconductor's face, in up to eight orientations. For each, the learned potential PET-MAD searches where the two crystals end and how their outer atoms lie. Cells are ranked by its interface energy plus its energy for straining 1 nm of the contact. The lowest four, of those within 0.4 J/m² of the lowest, are relaxed in r²SCAN with PAW at 480 eV. Each alternates semiconductor and contact, with no vacuum and two interfaces, which are searched separately. Unless the face is polar, its barrier is the mean of the two. The electrostatic potential in the semiconductor's middle places the bulk's HSE06 band edges against r²SCAN's Fermi level, and the result is the mean over the cells. A cell's k-mesh is shifted to leave out the zone's centre and its other high-symmetry points, so that r²SCAN's narrow gap holds the Fermi level back less. VASP supplied the edges' small steps from the k-mesh to the true extrema, and the valence edge's rise by spin–orbit coupling.", "check_against_measurements": {"summary": "This method failed its comparison with measurements on such contacts. Against published electron barriers of 28 contacts on ZnO and β-Ga₂O₃, it was 0.57 eV off (root mean square), and 0.28 eV too low on average. The difference between two contacts was 0.75 eV off, which is worse than the 0.25 eV of predicting none, as it makes barriers vary with the metal far more than measured ones do. Compounds and interface energies are unchecked. That comparison came before the search was made to favour stoichiometric faces, and a rerun of most of its cases was still worse than predicting none. The calculated gaps of ZnO and β-Ga₂O₃ are only 2.50 and 4.19 eV, against a measured 3.35 (as quoted in Allen's thesis, University of Canterbury, 2008) and 4.88 (as quoted by Mock et al., Physical Review B 96, 245205, 2017), so hole barriers are probably too low. So these values are this method's, and aren't known to be a real contact's.", "properties": {}}, "no_result": "2 of its 3 cells gave no result, as their electrons didn't reach self-consistency, their distances or energies were impossible, or their runs were lost.", "run_times": ["structure search with the learned potential PET-MAD, 3 runs (272 to 294 atoms): 1,370 to 1,807 s each on 16 vCPUs (AMD EPYC).", "r²SCAN relaxation in our DFT code, with no result, 2 runs: 11,986 to 15,641 s each on 16 vCPUs (AMD EPYC).", "r²SCAN relaxation in our DFT code (288 atoms): 12,917 s on 16 vCPUs (AMD EPYC).", "r²SCAN single point in our DFT code (288 atoms): 3,729 s on 60 vCPUs (Intel Xeon)."]}